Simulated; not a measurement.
{"formula": "La5Mg2Ru3", "space_group": "I2_13", "property": "relaxed structure and formation energy", "method": {"name": "r²SCAN", "program": "dft", "known_error": "On alloys and other crystals with few anions or none in our tests, it missed measured formation enthalpies by 0.05 eV per atom and volumes by 1.5% on average. Its competing phases and elements may have used any of our builds. Put on one zero, their energies agreed within 0.13 meV per atom in nine of ten, but about one magnetic run in fifty ended in another state."}, "notes": ["A learned potential took the relaxation's first steps, and DFT finished it. No distortion of lower symmetry was looked for, except any that an order of spins or orbitals brings, so the crystal may be unstable against one.", "The hull is built from a list of measured and predicted phases of these elements, in the same method. Most of those were relaxed by a learned potential and then loosely by DFT, which in a few left the potential's cell as it was.", "In our tests the cohesive energies of 22 transition metals missed by 0.4 eV per atom on average, and a compound carries its elements' errors in proportion.", "The states at the Fermi level are averaged over about 0.1 eV.", "A label such as La1 counts that element's sites, in the structure's order.", "The formation energy is relative to double hcp La, hcp Mg and hcp Ru.", "Our list of phases has no other structure of this formula, so none was compared."], "values": {"formation_energy_eV_per_atom": -0.284, "energy_above_hull_meV_per_atom": 0, "cohesive_energy_eV_per_atom": 4.48, "band_gap_eV": 0.0, "states_at_fermi_level_per_eV_per_atom": 0.41, "unenhanced_sommerfeld_coefficient_mJ_per_K2_per_mol_of_atoms": 0.96, "density_g_per_cm3": 6.81, "volume_Å3_per_atom": 25.51, "magnetic_order": "none", "dimensions_of_bonding": 3, "is_polar": false, "nearest_neighbours_Å": {"Mg–Ru": 2.77, "La–Ru": 2.87}, "neighbours": {"La1": "3 Ru at 2.87 Å, 1 Mg at 3.35 Å and 9 La (3 at 3.61, 3 at 3.73 and 3 at 3.75 Å)", "La2": "4 Ru (2 at 2.93 and 2 at 3.32 Å, the nearest two 152° apart), 4 Mg (2 at 3.31 and 2 at 3.46 Å) and 4 La (2 at 3.73 and 2 at 3.75 Å)", "Mg": "3 Ru at 2.77 Å and 7 La (3 at 3.31, 1 at 3.35 and 3 at 3.46 Å)", "Ru": "2 Mg at 2.77 Å and 6 La (2 at 2.87, 2 at 2.93 and 2 at 3.32 Å)"}, "lowest_mixture_of_other_formulas": [{"formula": "La2Ru", "space_group": "Pnma", "share_of_atoms": 0.6, "formation_energy_eV_per_atom": -0.319, "structure_is_from": "OQMD"}, {"formula": "LaMg2Ru", "space_group": "Pnma", "share_of_atoms": 0.4, "formation_energy_eV_per_atom": -0.213, "structure_is_by_analogy": true}], "energy_above_that_mixture_meV_per_atom": -7}, "structure": {"cell": {"a": 10.067}, "sites": [["La", "8a", 0.1042, 0.1042, 0.1042], ["La", "12b", 0.4306, 0, 0.25], ["Mg", "8a", 0.2962, 0.2962, 0.2962], ["Ru", "12b", 0.8828, 0, 0.25]], "relaxed_in": "r²SCAN", "before_relaxation": {"source": "a guess, made by putting other elements into another crystal's structure, and relaxing or resizing it with learned potentials", "space_group": "I2_13", "cell": {"a": 10.033}, "sites": [["La", "8a", 0.1009, 0.1009, 0.1009], ["La", "12b", 0.4361, 0, 0.25], ["Mg", "8a", 0.2927, 0.2927, 0.2927], ["Ru", "12b", 0.8837, 0, 0.25]]}}, "notes_on_the_results": {"notes": ["The relaxed crystal is itself among the listed phases, one built by analogy with a form of La₅Ru₃Al₂.", "No lower state came from starting with parallel spins."]}, "run_times": {"relaxation_and_ground_state": ["The learned potential PET-MAD, first guess at the structure, which DFT may not use (20 atoms): 15 s on 4 vCPUs (AMD EPYC).", "r²SCAN single point, 4 runs (20 atoms): from 12 s (4×4×4 k-mesh, light settings) to 37 s (3×3×3 k-mesh, spin-polarised) on 4 vCPUs (AMD EPYC), summing to 1.7 min.", "r²SCAN single point (20 atoms, 6×6×6 k-mesh): 20 s on 16 vCPUs (Intel Xeon).", "r²SCAN relaxation (20 atoms, 5×5×5 k-mesh, 5 steps): 17 s on 16 vCPUs (AMD EPYC).", "r²SCAN single point with band energies (20 atoms, 5×5×5 k-mesh, bands at 35 k-points): 23 s on 16 vCPUs (Intel Xeon).", "Together these used 24 vCPU-minutes."]}}